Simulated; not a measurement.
{"formula": "FeGeS", "space_group": "P2_1/c", "property": "band gap under pressure", "method": {"name": "r²SCAN, from cells of slightly less and more volume with the shape and atoms relaxed, at 0 K", "program": "dft", "known_error": "In our tests of r²SCAN on nine mostly stiff crystals without moments, the gap's dE/d ln V was on average 1.0 eV from the measured one and its dE/dP 7 meV per GPa, though a soft crystal's error per GPa can be many times that."}, "caution": "Some of these results are doubtful; see the notes after them.", "values": {"gap_slope_with_pressure_meV_per_GPa": 5.8, "gap_slope_with_log_volume_eV": -0.81, "least_direct_gap_slope_with_log_volume_eV": -0.63, "hydrostatic_bulk_modulus_GPa": 139}, "structure": {"cell": {"a": 5.644, "b": 5.826, "c": 5.816, "beta": 118.6}, "sites": [["Fe", "4e", 0.2299, 0.0118, 0.4905], ["Ge", "4e", 0.3398, 0.6491, 0.6786], ["S", "4e", 0.1583, 0.1249, 0.8181]], "relaxed_in": "r²SCAN", "starting_structure": "a calculated one from the Alexandria database"}, "ground_state": {"method": "r²SCAN", "program": "dft", "energy_above_hull_meV_per_atom": 185, "band_gap_eV": 0.53, "magnetic_order": "none"}, "notes_on_the_results": {"notes": ["With 2% less and more volume (steps of 0.02 in ln V), and the shape and atoms relaxed, the pressure changes by +2.92 and −2.65 GPa, which is a bulk modulus of 139 GPa. Each 1% of volume changes a by 0.44%, b by 0.32% and c by 0.29%, and the angles too.", "The r²SCAN gap changes by +16 meV when squeezed and by −16 meV when stretched, so dE/d ln V is −0.81 eV and dE/dP is 5.8 meV per GPa.", "The least direct gap changes by +13 meV when squeezed and by −13 meV when stretched, so its dE/d ln V is −0.63 eV and its dE/dP is 4.5 meV per GPa.", "A slope of under 1 eV in the volume is within the method's error, so even its sign is unsure.", "The remaining notes are on the crystal's structure and ground state.", "At its size, the gap in r²SCAN is typically 20 to 40% too narrow, by our tests, and can be under half the real one."]}, "run_times": {"this_property": ["r²SCAN relaxation in a fixed cell, 7 runs (12 atoms, 240 k-points): from 9 s (1 step) to 39 s (5 steps) on 16 vCPUs (AMD EPYC), summing to 2.1 min.", "r²SCAN single point with band energies, 3 runs (12 atoms): from 9 s to 12 s (both of those: 128 k-points, bands at 100 k-points) on 16 vCPUs (AMD EPYC), summing to 32 s.", "Together these used 43 vCPU-minutes."]}}